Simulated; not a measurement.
{"formula": "Ba2SrI6", "space_group": "P-62m", "property": "refractive index and optical absorption", "method": {"name": "r²SCAN with spin–orbit coupling, by independent particles, with the shift that would give HSE06's gap without the coupling, and without excitons, local fields or phonons", "program": "dft", "known_error": "In our tests it missed 15 measured gaps of compounds of Tl, Pb or Bi by 0.4 eV on average, mostly too low, and eight refractive indices were 4% too high."}, "notes": ["Each transition is smeared by 0.1 eV, which limits how well an onset is placed.", "The onsets share the error of HSE06's gap. In our tests on 150 semiconductors to which it gave 1 to 4 eV, HSE06 missed the measured gap by 0.3 eV on average, and was up to about 1 eV too narrow in ionic ones.", "The remaining notes are on the crystal's structure and ground state.", "The gap of a halide in r²SCAN+rVV10 is typically 25 to 35% too narrow, by our tests.", "With spin–orbit coupling a gap in r²SCAN+rVV10 is usually too narrow, so it needn't be nearer the real one than the gap without."], "values": {"refractive_index_at_long_wavelengths": 2.07, "electronic_permittivity": 4.29, "refractive_index_at_589_nm": 2.14, "refractive_index_at_589_nm_by_polarisation": {"across c": 2.16, "along c": 2.12}, "birefringence_at_long_wavelengths": 0.035, "birefringence_at_589_nm": 0.041, "abbe_number": 21, "onset_of_direct_absorption_at_1_per_μm_eV": 4.33, "onset_above_band_gap_eV": 0.96, "onset_of_direct_absorption_at_10_per_μm_eV": 4.99, "direct_absorption_at_589_nm_per_μm": 0, "efficiency_of_an_ideal_solar_cell_0.5_μm_thick_by_direct_absorption_percent": 0.3}, "structure": {"cell": {"a": 9.13, "c": 4.961}, "sites": [["Ba", "2c", "1/3", "2/3", 0], ["Sr", "1b", 0, 0, 0.5], ["I", "3f", 0.2505, 0, 0], ["I", "3g", 0.5934, 0, 0.5]], "relaxed_in": "r²SCAN+rVV10", "starting_structure": "a calculated one from the Materials Project"}, "ground_state": {"method": "r²SCAN+rVV10", "program": "dft", "energy_above_hull_meV_per_atom": 0, "magnetic_order": "none"}, "notes_on_the_results": {"notes": ["Every transition is moved up by 0.47 eV, which without the coupling would make the least direct gap 3.70 eV, as in HSE06. The coupling narrows r²SCAN's least direct gap by 0.33 eV, to 2.91 eV, which the shift makes 3.38 eV. It narrows r²SCAN's band gap by 0.33 eV, and the same change turns the 3.70 eV in HSE06 into 3.38 eV.", "Direct absorption that is under 1 per μm, but can still matter in a thick piece, begins at the least direct gap of 3.38 eV.", "Some polarisation reaches 1 per μm at 4.27 eV, and at 4.49 eV all of them do, a spread of 0.23 eV. By axis, it is first reached at 4.27 eV across c and 4.49 eV along c.", "Up to 10 eV, the mean ε₂, smoothed by 0.1 eV, has a peak of 8.9 at 6.4 eV.", "Without the coupling, by the same functional and shift, absorption would reach 1 per μm at 4.52 eV, which is 0.82 eV above its band gap of 3.70 eV; the spread between polarisations would be 0.37 eV; the index at 589 nm would be 2.14; the Abbe number would be 21.9; a film's efficiency would be 0.1%."]}, "run_times": {"this_property": ["r²SCAN single point, 2 runs (9 atoms): 6 s (45 k-points) and 9 s (128 k-points) on 4 vCPUs (AMD EPYC).", "r²SCAN single point with band energies, 2 runs (9 atoms, 45 k-points): 7 s (bands at 9 k-points) and 21 s (bands at 49 k-points) on 4 vCPUs (Intel Xeon 6975P-C).", "HSE06 single point with band energies (9 atoms, 16 k-points, bands at 2 k-points): 13 s on 16 vCPUs (AMD EPYC).", "r²SCAN+SOC single point with band energies (9 atoms, 45 k-points, with a search for the band edges over many further k-points): 28 s on 16 vCPUs (Intel Xeon).", "r²SCAN+SOC single point with independent-particle optics (9 atoms, 45 k-points, 5,625-point k-mesh for the optics, 284 bands): 18 min on 16 vCPUs (Intel Xeon).", "r²SCAN single point with independent-particle optics (9 atoms, 45 k-points, 5,625-point k-mesh for the optics, 142 bands): 3.0 min on 16 vCPUs (Intel Xeon).", "r²SCAN single point with independent-particle optics (9 atoms, 54 k-points, 142 bands, k·p interpolation between the k-points): 1.8 min on 4 vCPUs (Intel Xeon).", "Together these used 6.0 vCPU-hours."]}}